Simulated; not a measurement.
{"formula": "CeMn2B6", "space_group": "Immm", "property": "relaxed structure and formation energy", "method": {"name": "r²SCAN", "program": "dft", "known_error": "On magnetic metals in our tests, it missed measured formation enthalpies by 0.08 eV per atom and volumes by 2% on average. Its competing phases and elements may have used any of our builds. Put on one zero, their energies agreed within 0.13 meV per atom in nine of ten, but about one magnetic run in fifty ended in another state."}, "notes": ["A learned potential took the relaxation's first steps, and DFT finished it. No distortion of lower symmetry was looked for, except any that an order of spins or orbitals brings, so the crystal may be unstable against one.", "The hull is built from a list of measured and predicted phases of these elements, in the same method. Most of those were relaxed by a learned potential and then loosely by DFT, which in a few left the potential's cell as it was.", "In our tests the cohesive energies of 22 transition metals missed by 0.4 eV per atom on average, and a compound carries its elements' errors in proportion.", "The states at the Fermi level are averaged over about 0.1 eV.", "A label such as B1 counts that element's sites, in the structure's order.", "Our list of phases has no other structure of this formula, so none was compared.", "r²SCAN leaves the 4f electron of trivalent Ce at the Fermi level, which can make an insulator a metal. A partly filled 4f shell has several states in r²SCAN, and a calculation can end in one that is up to 0.1 eV per atom above the lowest.", "r²SCAN can give a metal moments that are too large, or that the real one lacks, and can choose the wrong order."], "values": {"formation_energy_eV_per_atom": -0.591, "energy_above_hull_meV_per_atom": 0, "cohesive_energy_eV_per_atom": 5.88, "band_gap_eV": 0.0, "states_at_fermi_level_per_eV_per_atom": 0.35, "unenhanced_sommerfeld_coefficient_mJ_per_K2_per_mol_of_atoms": 0.82, "density_g_per_cm3": 6.29, "volume_Å3_per_atom": 9.23, "magnetic_order": "antiferromagnetic", "kind_of_order_is_decided_in_this_method": true, "net_moment_μB_per_formula_unit": 0.0, "dimensions_of_bonding": 3, "is_polar": false, "nearest_neighbours_Å": {"B–B": 1.74, "Mn–B": 2.11, "Ce–B": 2.79}, "neighbours": {"Ce": "16 B (4 at 2.79, 8 at 2.83 and 4 at 2.93 Å), 2 Ce at 3.11 Å and 8 Mn (4 at 3.25 and 4 at 3.47 Å)", "Mn": "10 B (2 at 2.11, 4 at 2.20 and 4 at 2.21 Å), 1 Mn at 2.56 Å and 4 Ce (2 at 3.25 and 2 at 3.47 Å) [2 more Mn at 3.11 Å]", "B1": "3 B (2 at 1.74 and 1 at 1.83 Å), 4 Mn at 2.21 Å and 2 Ce at 2.79 Å", "B2": "3 B (1 at 1.74 and 2 at 1.80 Å), 3 Mn (1 at 2.11 and 2 at 2.20 Å) and 3 Ce (2 at 2.83 and 1 at 2.93 Å)"}, "lowest_mixture_of_other_formulas": [{"formula": "CeB4", "space_group": "P4/mbm", "share_of_atoms": 0.556, "formation_energy_eV_per_atom": -0.666, "structure_is_from": "the Materials Project"}, {"formula": "MnB", "space_group": "Pnma", "share_of_atoms": 0.444, "formation_energy_eV_per_atom": -0.468, "structure_is_from": "the Materials Project"}], "energy_above_that_mixture_meV_per_atom": -13}, "structure": {"cell": {"a": 3.108, "b": 6.454, "c": 8.281}, "sites": [["Ce", "2a", 0, 0, 0], ["Mn", "4j", 0.5, 0, 0.3452], ["B", "4h", 0, 0.1418, 0.5], ["B", "8l", 0, 0.235, 0.3033]], "relaxed_in": "r²SCAN", "before_relaxation": {"source": "a calculated one from the Alexandria database", "space_group": "Immm", "cell": {"a": 3.109, "b": 6.366, "c": 8.266}, "sites": [["Ce", "2a", 0, 0, 0], ["Mn", "4j", 0.5, 0, 0.3445], ["B", "4h", 0, 0.1413, 0.5], ["B", "8l", 0, 0.2365, 0.3034]]}}, "notes_on_the_results": {"notes": ["The formation energy is relative to fcc Ce, antiferromagnetic δ-Mn (lower in r²SCAN than its usual form) and α-rhombohedral B.", "The relaxed crystal is itself among the listed phases, one built by analogy with a form of CeCr₂B₆."]}, "run_times": {"relaxation_and_ground_state": ["The learned potential PET-OMat, first guess at the structure, which DFT may not use (9 atoms): 8 s on 4 vCPUs (Intel Xeon).", "r²SCAN single point, 3 runs (9 atoms, spin-polarised): from 8 s (135 k-points) to 63 s (384 k-points, light settings) on 4 vCPUs (AMD EPYC), summing to 95 s.", "r²SCAN relaxation, 5 runs (spin-polarised): from 13 s (18 atoms, 240 k-points, 6 steps) to 39 s (9 atoms, 540 k-points, 6 steps) on 16 vCPUs (Intel Xeon), summing to 2.1 min.", "r²SCAN single point, 8 runs (9 atoms): from 4 s (432 k-points, light settings) to 10 s (432 k-points, spin-polarised, light settings) on 4 vCPUs (AMD EPYC), summing to 55 s.", "r²SCAN single point, 15 runs (spin-polarised): from 5 s (18 atoms, 216 k-points, light settings) to 46 s (18 atoms, 288 k-points, light settings) on 16 vCPUs, summing to 4.0 min.", "r²SCAN single point with band energies (18 atoms, 560 k-points, bands at 244 k-points, spin-polarised): 39 s on 16 vCPUs (Intel Xeon).", "Together these used 2.0 vCPU-hours."]}}